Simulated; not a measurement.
{"reaction": "LaCp2(NHMe) → LaCp2 + NHMe", "what": "Loss of NHMe from bis(cyclopentadienyl)(methylamido)lanthanum as a radical, in the gas", "ligands": {"Cp": "cyclopentadienyl", "NHMe": "methylamido"}, "about": "Each species is calculated as one uncharged molecule in vacuum, in its lowest form found, whatever its form in a real solid, liquid or vapour. Molecules are chosen to fill series, and some have never been made.", "series": ["Loss of NHMe from MCp2(NHMe) as a radical, in the gas", "Loss of X from LaCp2X as a radical, in the gas", "Loss of NHMe from La(NHMe)Z2 as a radical, in the gas"], "method": {"program": "The DFT code, in Gaussian basis sets, with all electrons and scalar relativity (X2C).", "structures": "Shapes, conformers and spins were searched with the learned potential OrbMol-v2. The lowest few of each spin were then relaxed in PBE0-D3(BJ), which also gave the harmonic vibrations. That used x2c-TZVPPall on C and H, and the energies' basis on other atoms.", "energies": "Single points on those structures, each with a search for lower electronic states, in x2c-TZVPPall (quadruple zeta from K on) with added diffuse functions, and with no counterpoise correction. Open shells are unrestricted, and so is a singlet where that lowers it. Each species has the spin that is lowest in ωB97M-V, which is the main method. ωB97M(2) is a double hybrid. Its second-order term can fail badly for a partly filled d shell, above all in the first row.", "CCSD(T)": "On restricted Hartree–Fock orbitals, in x2c-TZVPPall, plus MP2's change on going to x2c-QZVPPall with added diffuse functions. Hf to Hg instead have cc-pwCVTZ-PP and cc-pwCVQZ-PP, with core potentials. The valence is correlated, with any shells just under it, and the rest is frozen. It isn't extrapolated to a complete basis.", "thermal_terms": "An ideal gas at 1 bar, of rigid rotors with PBE0-D3(BJ)'s unscaled harmonic vibrations. The entropy of modes under about 100 cm⁻¹ is damped by Grimme's formula. Only one conformer counts, so entropies and free energies of floppy molecules are rough. All the methods share these terms, and the spin–orbit shift.", "charges_and_bond_orders": "Intrinsic charges and spin populations come from the DFT code's own form of intrinsic atomic orbitals, and bond orders are Wiberg–Mayer indices in similar orbitals.", "spin_orbit_coupling": "Its shift is that of self-consistent two-component PBE0, in a triple-zeta basis with spin–orbit core potentials on heavy atoms. A light degenerate radical has its first-order lowering instead, and a free F, Cl or Br atom has its hydride's shift plus that lowering (an atom's from the DFT code's built-in PBE atom)."}, "check_against_measurements": "This reaction counts as unchecked, as the check had too few cases like it. On 30 measured transition metals' bond enthalpies (nearly all to F, Cl or methyl, and none of them to Zr or Hf), ωB97M-V is off by a mean of 18 kJ/mol (4.8%), and passes the marks that were set beforehand.", "check_of_the_search": "Of 139 random reactions that were searched again, with 2.5 times the effort and other random starts, 0 of 263 species and 2 of 32 saddles came out over 4 kJ/mol lower. The largest fall in a barrier was 41 kJ/mol (13%). The reaction enthalpies moved by a mean of 0.1 kJ/mol (0.04%). That leaves out 1 whose repeat hadn't ended.", "doubts": ["Some of these results are doubtful; see the notes after them."], "products_less_reactants": {"enthalpy_at_298_K_kJ_per_mol": {"ωB97M-V": 369.0, "PBE0-D3(BJ)": 344.9, "r²SCAN-D4": 338.2, "ωB97M(2)": 362.6, "CCSD(T)": 369.5}, "its_parts_kJ_per_mol": {"ωB97M-V electronic energy": 378.8, "spin–orbit shift": -0.1, "PBE0-D3(BJ) zero-point energy": -9.9, "heating to 298 K": 0.2}, "ωB97M-V_Gibbs_energy_at_1_bar_kJ_per_mol": {"298 K": 317, "500 K": 279, "700 K": 241}, "D3(BJ)_dispersion's_part_of_PBE0's_value_kJ_per_mol": 11.6}, "the_broken_bond_in_PBE0-D3(BJ)": {"ligand": "NHMe", "distances_Å": {"La–N": 2.26}, "bond_order": 1.07, "relaxed_force_constant_N_per_m": 185, "ligand's_intrinsic_charge_e": -0.33, "ligand's_Bader_charge_e": -0.64, "electronic_energy_to_part_the_unrelaxed_fragments_kJ_per_mol": 361, "their_relaxation_afterwards_kJ_per_mol": {"the rest": -5, "the ligand": -2}}, "ceilings_on_the_rate": {"method": "A rough ceiling, as no path was searched: the equilibrium constant, times the rate at which the two products would rejoin if every collision of hard spheres 5 Å across did so, and at most kT/h. A barrier to rejoining, a change of spin or the need to line up makes the real rate lower, perhaps by powers of ten. It's the forward rate alone, in the high-pressure limit, so a small molecule at a reactor's pressure can be far slower, and a surface far faster. The rates aren't checked against measurements, and an error of 10 kJ/mol changes one 8-fold at 300 °C. The methods share their entropies, whose error can be tenfold too, and isn't in the spread.", "200 °C": {"log10_of_the_rate_per_s": {"ωB97M-V": -21.5, "PBE0-D3(BJ)": -18.8, "r²SCAN-D4": -18.1, "ωB97M(2)": -20.8, "CCSD(T)": -21.5}, "spread_across_methods_in_powers_of_ten": 3.5, "in_ωB97M-V": {"set_by": "the products' parting", "ΔH_kJ_per_mol": 367, "log10_of_the_prefactor_of_exp(−ΔH/RT)_per_s": 19.1}}, "300 °C": {"log10_of_the_rate_per_s": {"ωB97M-V": -14.3, "PBE0-D3(BJ)": -12.1, "r²SCAN-D4": -11.5, "ωB97M(2)": -13.7, "CCSD(T)": -14.4}, "spread_across_methods_in_powers_of_ten": 2.9, "in_ωB97M-V": {"set_by": "the products' parting", "ΔH_kJ_per_mol": 366, "log10_of_the_prefactor_of_exp(−ΔH/RT)_per_s": 19.0}}, "400 °C": {"log10_of_the_rate_per_s": {"ωB97M-V": -9.3, "PBE0-D3(BJ)": -7.5, "r²SCAN-D4": -6.9, "ωB97M(2)": -8.8, "CCSD(T)": -9.4}, "spread_across_methods_in_powers_of_ten": 2.4, "in_ωB97M-V": {"set_by": "the products' parting", "ΔH_kJ_per_mol": 365, "log10_of_the_prefactor_of_exp(−ΔH/RT)_per_s": 19.0}}}, "species": [{"species": "LaCp2(NHMe)", "name": "bis(cyclopentadienyl)(methylamido)lanthanum", "formula": "C11H14LaN", "spin": "singlet", "starts_relaxed": {"by the learned potential": 32, "by DFT, until clearly higher": 4}, "in_PBE0-D3(BJ)": {"bonds_to_the_centre": [{"ligand": "Cp", "count": 2, "binds": "by 5 of its 5 possible donor atoms", "distances_Å": {"La–C": [2.797, 2.812, 2.816, 2.825, 2.826]}, "sum_of_those_bonds'_orders": 1.03, "ligand's_intrinsic_charge_e": -0.41}, {"ligand": "NHMe", "count": 1, "distances_Å": {"La–N": 2.26}, "bond_order": 1.07, "relaxed_force_constant_N_per_m": 185, "ligand's_intrinsic_charge_e": -0.33}], "angles_degrees": {"Cp–La–Cp": [134], "Cp–La–N": [108, 109]}, "centre's_charge_e": {"intrinsic": 1.15, "Bader": 1.93}, "dipole_moment_D": 1.62, "highest_filled_level_eV": -5.92, "orbital_gap_eV": 4.75, "zero_point_energy_kJ_per_mol": 575.0, "entropy_at_298_K_J_per_mol_K": 510, "strongest_harmonic_infrared_bands_[cm⁻¹,km/mol]": [[402, 78], [781, 382], [1037, 94], [1115, 125], [2977, 164]], "atoms_Å": "La 0.000 0.000 0.000; C -0.423 2.734 -0.574; C -1.030 2.531 0.680; C -0.010 2.280 1.621; C 1.229 2.344 0.949; C 0.975 2.621 -0.406; H -0.934 2.975 -1.495; H -2.090 2.570 0.889; H -0.152 2.105 2.678; H 2.202 2.204 1.396; H 1.720 2.742 -1.180; C -2.109 -1.881 -0.204; C -2.428 -1.107 0.928; C -1.480 -1.393 1.931; C -0.586 -2.361 1.423; C -0.972 -2.659 0.104; H -2.664 -1.908 -1.132; H -3.258 -0.420 1.017; H -1.465 -0.974 2.927; H 0.244 -2.799 1.957; H -0.495 -3.375 -0.551; C 3.428 -0.327 -0.461; N 2.083 -0.829 -0.281; H 3.409 0.762 -0.555; H 3.912 -0.713 -1.369; H 4.093 -0.561 0.381; H 2.119 -1.840 -0.184"}}, {"species": "LaCp2", "name": "bis(cyclopentadienyl)lanthanum", "formula": "C10H10La", "spin": "doublet", "⟨S²⟩_in_ωB97M-V": 0.751, "starts_relaxed": {"by the learned potential": 32, "by DFT, until clearly higher": 2}, "in_PBE0-D3(BJ)": {"bonds_to_the_centre": [{"ligand": "Cp", "count": 1, "binds": "by 5 of its 5 possible donor atoms", "distances_Å": {"La–C": [2.745, 2.759, 2.76, 2.773, 2.783]}, "sum_of_those_bonds'_orders": 1.26, "ligand's_intrinsic_charge_e": -0.35}, {"ligand": "Cp", "count": 1, "binds": "by 5 of its 5 possible donor atoms", "distances_Å": {"La–C": [2.728, 2.752, 2.758, 2.793, 2.802]}, "sum_of_those_bonds'_orders": 1.25, "ligand's_intrinsic_charge_e": -0.35}], "angles_degrees": {"Cp–La–Cp": [129]}, "centre's_charge_e": {"intrinsic": 0.71, "Bader": 1.33}, "centre's_intrinsic_spin_population": 0.95, "dipole_moment_D": 2.79, "highest_filled_level_eV": -3.16, "orbital_gap_eV": 1.9, "zero_point_energy_kJ_per_mol": 436.6, "entropy_at_298_K_J_per_mol_K": 441, "strongest_harmonic_infrared_bands_[cm⁻¹,km/mol]": [[261, 32], [764, 126], [778, 149], [796, 33], [1033, 91]], "atoms_Å": "La 0.000 0.000 0.000; C 1.328 -2.401 0.289; C 1.629 -1.962 -1.016; C 0.455 -2.049 -1.793; C -0.576 -2.543 -0.972; C -0.040 -2.754 0.316; H 2.026 -2.481 1.109; H 2.596 -1.629 -1.365; H 0.362 -1.790 -2.837; H -1.592 -2.738 -1.283; H -0.574 -3.156 1.167; C 0.038 2.046 -1.839; C -0.129 2.722 -0.611; C 1.061 2.590 0.130; C 1.968 1.827 -0.629; C 1.338 1.495 -1.848; H -0.683 1.994 -2.641; H -1.011 3.268 -0.305; H 1.253 3.006 1.110; H 2.974 1.563 -0.339; H 1.782 0.935 -2.658"}}, {"species": "NHMe", "name": "methylaminyl radical", "formula": "CH4N", "smiles": "C[NH]", "spin": "doublet", "⟨S²⟩_in_ωB97M-V": 0.754}], "notes_on_the_results": {"doubts": ["CCSD(T) is unsure for LaCp2, whose T1 diagnostic is 0.070."]}, "run_times": ["search over shapes, conformers and spins, with the learned potential OrbMol-v2, 3 runs (6 to 27 atoms): 15 to 236 s each on 4 vCPUs (AMD EPYC).", "PBE0-D3(BJ) relaxations and vibrations, in the DFT code, 2 runs (21 to 27 atoms): 525 to 655 s each on 16 vCPUs (AMD EPYC).", "single points in four functionals, with PBE0's charges and bond orders, in the DFT code, 2 runs (21 to 27 atoms): 262 to 377 s each on 16 vCPUs (AMD EPYC).", "PBE0-D3(BJ) relaxations and vibrations, in the DFT code (6 atoms): 23 s on 4 vCPUs (AMD EPYC).", "single points in four functionals, with PBE0's charges and bond orders, in the DFT code (6 atoms): 20 s on 4 vCPUs (AMD EPYC).", "PBE0 single points without and with spin–orbit coupling, in the DFT code, 2 runs (21 to 27 atoms): 33 to 123 s each on 8 vCPUs (AMD EPYC).", "CCSD(T) in a triple-zeta basis, and MP2 in a quadruple-zeta one, in the DFT code (27 atoms): 77 s on one H200.", "CCSD(T) in a triple-zeta basis, and MP2 in a quadruple-zeta one, in the DFT code (21 atoms): 235 s on one H100.", "PBE0 single points without and with spin–orbit coupling, in the DFT code (6 atoms): 8 s on 4 vCPUs (AMD EPYC).", "CCSD(T) in a triple-zeta basis, and MP2 in a quadruple-zeta one, in the DFT code (6 atoms): 11 s on 4 vCPUs (AMD EPYC).", "PBE0-D3(BJ) single points of the two unrelaxed fragments, in the DFT code (21 atoms): 85 s on 8 vCPUs (AMD EPYC)."]}